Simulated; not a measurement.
{"formula": "KHg2RuCl8", "space_group": "P-1", "property": "orbital make-up of the electronic states", "method": {"name": "r²SCAN+rVV10, with Löwdin's projections of the states", "program": "our DFT code", "known_error": "In our tests on 61 crystals, our DFT code and VASP agreed within 0.05 eV on a centre and 1 point on a share nine times in ten, but another choice of orbitals often changes a share by 10 to 60% of itself, and typically moves a centre by 0.1 eV, or by 0.3 for an early metal's d and 0.7 for a metal's p."}, "notes": ["Our DFT code projects the states on free atoms' orbitals, made orthogonal by Löwdin's method, and our own script averages over energy, so counts and shares are approximate.", "A shell's centre is the mean energy of the middle 80% of its filled states, over all its element's atoms, and its marks are the means around their 10% and 90% points. Its count includes its share of the bonds, so a formally empty shell has one too.", "Energies are from the valence-band top, and states are counted down to −12 eV, or −17 for K 3p, Hg 5d and Cl 3p. A shell may have gaps between its marks, so its centre is a mean and needn't be a level. Weight in a distant band can pull a mark far out, and the centre too.", "The shares of the highest filled and the lowest empty state are means over any states that are degenerate with them. Those within 0.3 eV can differ, since a flatter band nearby can outweigh that state.", "The rest of the states lies in shells that aren't named, such as most elements' outer s, or in no orbital, as between the atoms. Most metals' empty p shells aren't projected on, so their neighbours' counts and shares take in part of that weight.", "These states are calculated without spin–orbit coupling, which would split Hg 5d.", "The remaining notes are on the crystal's structure and ground state.", "Without a U, the gap in r²SCAN+rVV10 of a compound with moments on an open d shell can be several times too narrow.", "The magnetic orders were compared without spin–orbit coupling, which is strong on Ru, and can change which is lowest.", "r²SCAN+rVV10 can choose the wrong magnetic order, or give one to a crystal that really has none."], "caution": "The crystal's structure or ground state is in some doubt; see the notes after the results.", "values": {"filled_shells": {"K 3p": {"electrons_per_atom": 6.0, "centre_eV": -12.66, "lower_mark_eV": -12.7, "upper_mark_eV": -12.6}, "Hg 5d": {"electrons_per_atom": 10.0, "centre_eV": -6.03, "lower_mark_eV": -6.4, "upper_mark_eV": -4.0}, "Ru 4d": {"electrons_per_atom": 6.5, "centre_eV": -2.29, "lower_mark_eV": -4.9, "upper_mark_eV": -0.1}, "Cl 3p": {"electrons_per_atom": 5.5, "centre_eV": -2.92, "lower_mark_eV": -5.2, "upper_mark_eV": -1.4}}, "shares_within_0.3_eV_of_the_valence_band_top_percent": {"Ru 4d": 67, "Cl 3p": 27, "Hg 5d": 1, "the rest": 4}, "shares_within_0.3_eV_of_the_conduction_band_bottom_percent": {"Ru 4d": 75, "Cl 3p": 22, "the rest": 2}, "shares_of_the_highest_filled_state_percent": {"Ru 4d": 67, "Cl 3p": 29, "Hg 5d": 1, "the rest": 2}, "shares_of_the_lowest_empty_state_percent": {"Ru 4d": 75, "Cl 3p": 22, "the rest": 2}}, "structure": {"cell": {"a": 6.616, "b": 6.319, "c": 7.775, "alpha": 95.71, "beta": 91.88, "gamma": 91.17}, "sites": [["K", "1a", 0, 0, 0], ["Hg", "2i", 0.4846, 0.4807, 0.2419], ["Ru", "1g", 0, 0.5, 0.5], ["Cl", "2i", 0.1911, 0.7448, 0.6883], ["Cl", "2i", 0.1187, 0.6673, 0.2666], ["Cl", "2i", 0.2868, 0.2801, 0.4764], ["Cl", "2i", 0.4009, 0.234, 0.9485]], "relaxed_in": "r²SCAN+rVV10", "starting_structure": "a calculated one from the Alexandria database"}, "ground_state": {"method": "r²SCAN+rVV10", "program": "our DFT code", "energy_above_hull_meV_per_atom": 18, "magnetic_order": "antiferromagnetic", "kind_of_order_is_decided_in_this_method": false}, "notes_on_the_results": {"notes": ["The highest energy at which K 3p holds most of the states is −12.55 eV, and the next band begins 6.00 eV above that.", "The remaining notes are on the crystal's structure and ground state.", "The crystal's relaxation moved far from the starting structure.", "The magnetic order is undecided, since the lowest states are too close to rank with confidence.", "The gap depends on the order: in r²SCAN+rVV10 and on the same k-points, another state, with a net moment of 1.0 μB per formula unit, has a gap that is 0.15 eV narrower."]}, "run_times": {"this_property": ["Our DFT code, r²SCAN+rVV10 single point with density of states (24 atoms, 45 k-points, 324-point k-mesh for the density of states, spin-polarised): 3.1 min on 16 vCPUs (Intel Xeon)."]}}